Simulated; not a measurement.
{"formula": "Ca2Au6Sn3", "space_group": "P-62m", "property": "Mössbauer parameters", "of": {"nucleus": "119Sn"}, "method": {"name": "r²SCAN", "program": "dft", "known_error": "In our tests its isomer shifts missed 27 measured ones by 0.12 mm/s on average, and its splittings were typically a quarter off, and too large for tin(II)."}, "notes": ["The parameters are for atoms at rest. Velocities are for the γ ray of 23.87 keV. The splitting has the sign of eQVzz, for the excited level's tabulated quadrupole moment Q of −132 mb (Stone, IAEA, INDC(NDS)-0833, 2021).", "The isomer shift is against CaSnO₃ or SnO₂, from the density at the nucleus by a straight line that is fitted to the measured shifts of 27 sites. How well it ranks similar crystals hasn't been tested.", "Spin–orbit coupling is left out, which can move the gradients at and beside Au and Sn. In our tests it moved some heavy elements' by next to nothing, and Bi's in Bi₂Se₃ by over half."], "caution": "Some of these results are doubtful; see the notes after them.", "values": {"sites": {"Sn": {"isomer_shift_mm_per_s": 1.78, "quadrupole_splitting_mm_per_s": 0.08}}}, "structure": {"cell": {"a": 8.019, "c": 4.625}, "sites": [["Ca", "2c", "1/3", "2/3", 0], ["Au", "3f", 0.2026, 0, 0], ["Au", "3g", 0.6976, 0, 0.5], ["Sn", "3g", 0.3699, 0, 0.5]], "relaxed_in": "r²SCAN", "starting_structure": "a guess, made by putting other elements into a known structure and scaling its cell"}, "ground_state": {"method": "r²SCAN", "program": "dft", "energy_above_hull_meV_per_atom": 85, "magnetic_order": "none"}, "notes_on_the_results": {"notes": ["At Sn, a coarser mesh of k-points changes the quadrupole splitting by 0.03 mm/s.", "So its gradient, in 10²¹ V/m², isn't given as a value: Vzz = −1.00 along c and η = 0.15.", "By Löwdin's projections, Sn's valence shell holds 1.53 s and 3.21 p electrons, of which the p orbital along the axis of Vzz holds 1.09 electrons, and the two across it 1.06 each on average. These counts move charge from anions to cations, so they compare only between sites with like neighbours, and to about 0.03 electron. In our tests an imbalance of under 0.2 electron followed the gradient poorly. In a few test crystals an s electron was worth about +3.6 mm/s of shift, and a p electron −0.4."]}, "run_times": {"this_property": ["r²SCAN single point with electric field gradients (11 atoms, 896 k-points): 23 s on 16 vCPUs (Intel Xeon).", "r²SCAN single point with electric field gradients (11 atoms, 396 k-points): 54 s on 4 vCPUs (Intel Xeon).", "r²SCAN single point (11 atoms, 396 k-points): 76 s on 4 vCPUs (Intel Xeon).", "Together these used 15 vCPU-minutes."]}}